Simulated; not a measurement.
{"molecule": "Al(NH2)3", "what": "The cross section and rate for the ionisation of triamidoaluminium by electrons, with its polarisability, in the gas", "formula": "H6AlN3", "ligands": {"NH2": "amido"}, "about": "Each species is calculated as one molecule in vacuum, in its lowest form found. Molecules are chosen to fill series, and some have never been made.", "series": ["The ions of M(NH2)3, in the gas", "The ions of Al(NH2)2X, in the gas", "The ions of AlX3, in the gas", "The ions of AlH₃₋ₙ(NH2)ₙ, in the gas", "The ions of AlMe₃₋ₙ(NH2)ₙ, in the gas", "The ions of AlF₃₋ₙ(NH2)ₙ, in the gas", "The ions of AlCl₃₋ₙ(NH2)ₙ, in the gas", "The ions of Al(NH2)ₙ, in the gas"], "method": {"structure": "The lowest form found of the neutral, a singlet, from starts that the learned potential OrbMol-v2 proposed. It was relaxed in ωB97X-D3(BJ), in PySCF.", "cross_section": "The binary-encounter-Bethe (BEB) model of Kim and Rudd (Phys. Rev. A 50, 3954), a formula with no fitted constant, on the binding and kinetic energies of Hartree–Fock orbitals from PySCF 2.15.1. Those are in def2-TZVP. The level with the largest share (100%) of the orbital that ωB97X-D3(BJ)'s ion lacks is moved to ωB97M-V's vertical ionisation energy, as is any that lies above that, and the others keep Hartree–Fock's energies, which are often too deep. The rates depend strongly on those levels, so they're rougher than the peak. It's the total over all the ions that a collision gives, but leaves out excitation followed by autoionisation. Orbitals of like energies are listed together. Atoms beyond Ne have that basis uncontracted, and SBKJC core potentials, after Huo and Kim (Chem. Phys. Lett. 319, 576). Ionisation from those cores is left out.", "on_G₀W₀'s_levels": "The same sum, on ωB97X-D3(BJ)'s orbitals in that basis, with their binding energies from PySCF's G₀W₀ (density-fitted, by analytic continuation), and with no level moved. Each estimates a band of the photoelectron spectrum, without spin–orbit coupling, though beyond about 20 eV a real band often breaks up into satellites. Levels that DFT puts deeper than 40 eV only keep DFT's energies, and are marked so. A level's make-up is Löwdin's, in the free atoms' orbitals.", "dipole_and_polarisability": "ωB97M-V without its VV10 term, in PySCF, with all electrons in x2c-TZVPPall and diffuse functions. The polarisability is the electronic part alone, from the dipole in small static fields."}, "checks_against_measurements": ["On 13 measured peak cross sections of main-group molecules (etchants, CO2 and halides of Si, Ga, Ge and Sn), BEB on Hartree–Fock's levels is off by a mean of 1.54 Å² (20.6%), and it misses the limits that were set beforehand (20% in values, 50% in their differences, and 85% of those with the right sign). Its mean signed error is -9.8%, and its largest is 3.71 Å². Its differences between related molecules are 38% off, and 10 of the 11 that are clearly not zero have the right sign. On those 13, BEB on G₀W₀'s levels is off by 22.7%, and misses the limits too. On 7 more (alcohols, oxides of nitrogen and C2H2), which are too few to judge, the two are off by 12.5% and 20.6%, or 16.1% and 19.5% with a rough value for SiMe4.", "The rates, and the cross sections away from the peak, aren't checked.", "On 240 measured photoelectron bands up to 20 eV, of 50 small closed-shell molecules with no metal (matched in order), G₀W₀ is off by a mean of 0.24 eV (1.6%) and at most 1.0 eV, which passes the limit of 3% that was set beforehand. On 58 measured first bands of closed shells, many with heavy atoms, G₀W₀ is off by a mean of 0.15 eV (1.3%) and at most 0.5 eV, which passes the limit of 3% that was set beforehand. Radicals' aren't checked.", "On 16 measured polarisabilities (of hydrides, halides, three metallocenes and OsO4), ωB97M-V is off by a mean of 0.31 Å³ (3.6%), which passes the limit of 6% that was set beforehand, as do its trends. It had no case like this one, so this counts as unchecked."], "vertical_ionisation_energy_eV": {"ωB97M-V": 9.28, "PBE0-D3(BJ)": 8.83, "r²SCAN-D4": 8.52, "B2GP-PLYP-D3(BJ)": 9.21, "CCSD(T)": 9.42}, "Hartree–Fock_orbitals_[binding_eV,kinetic_eV,electrons]": [[10.2, 39.8, 4, "moved to the ionisation energy"], [11.2, 34.0, 2], [14.3, 40.1, 4], [16.6, 31.1, 2], [16.6, 36.0, 2], [17.1, 33.9, 4], [29.7, 48.8, 6], [421.9, 601.8, 6]], "BEB_cross_section_Å²": {"10 eV": 0.195, "12 eV": 0.839, "15 eV": 1.96, "20 eV": 4.2, "30 eV": 7.45, "50 eV": 10.2, "70 eV": 10.8, "100 eV": 10.5, "200 eV": 8.32, "500 eV": 4.88, "1000 eV": 2.96}, "its_peak": {"eV": 74, "Å²": 10.8}, "BEB_rate_coefficient_for_Maxwellian_electrons_m³_per_s": {"kT = 2 eV": {"value": 3.9e-16, "with_the_methods'_highest_and_lowest_ionisation_energies": [3.7e-16, 6.1e-16]}, "kT = 3 eV": {"value": 2.8e-15, "with_the_methods'_highest_and_lowest_ionisation_energies": [2.6e-15, 3.7e-15]}, "kT = 5 eV": {"value": 1.6e-14, "with_the_methods'_highest_and_lowest_ionisation_energies": [1.6e-14, 1.9e-14]}, "kT = 10 eV": {"value": 7.8e-14, "with_the_methods'_highest_and_lowest_ionisation_energies": [7.6e-14, 8.6e-14]}}, "on_G₀W₀'s_levels": {"G₀W₀_levels_[binding_eV,kinetic_eV,electrons,make-up]": [[9.5, 40.9, 4, "99% N 2p"], [10.5, 33.7, 2, "81% N 2p"], [13.3, 41.3, 4, "78% N 2p"], [15.6, 30.8, 2, "73% N 2p"], [15.9, 37.0, 2, "65% N 2p, 33% H 1s"], [16.3, 34.5, 4, "66% N 2p, 31% H 1s"], [25.9, 49.6, 6, "62% N 2s, 28% H 1s"], [390.7, 601.4, 6, "100% N 1s", "DFT's"]], "BEB_cross_section_Å²": {"10 eV": 0.138, "12 eV": 0.851, "15 eV": 2.1, "20 eV": 4.61, "30 eV": 8.09, "50 eV": 10.9, "70 eV": 11.5, "100 eV": 11.2, "200 eV": 8.83, "500 eV": 5.17, "1000 eV": 3.12}, "its_peak": {"eV": 72, "Å²": 11.5}, "BEB_rate_coefficient_for_Maxwellian_electrons_m³_per_s": {"kT = 2 eV": 4e-16, "kT = 3 eV": 2.9e-15, "kT = 5 eV": 1.7e-14, "kT = 10 eV": 8.4e-14}, "agreement": "Its first level, at 9.45 eV, is 2% above ωB97M-V's vertical ionisation energy. Its peak is 7% above that on Hartree–Fock's levels, and its rate at kT = 3 eV is 5% above theirs."}, "in_ωB97M-V": {"dipole_moment_D": 0.01, "mean_polarisability_Å³": 7.77}, "atoms_in_ωB97X-D3(BJ)_Å": "Al 0.000 0.000 0.000; N 1.073 0.499 -1.324; H 2.071 0.612 -1.248; H 0.774 0.709 -2.262; N -1.757 -0.050 -0.253; H -2.229 0.242 -1.093; H -2.428 -0.377 0.423; N 0.684 -0.446 1.577; H 0.146 -0.681 2.395; H 1.667 -0.501 1.785", "run_times": ["ωB97X-D3(BJ) relaxations of a neutral species, with its vibrations, and its single points in four functionals and with spin–orbit coupling, and its ions at that structure, its Hartree–Fock orbitals and its dipole in small fields, in PySCF (10 atoms): 292 s on 4 vCPUs (Intel Xeon).", "ωB97X-D3(BJ) single points of a neutral and its cation, with the neutral's Hartree–Fock orbitals and G0W0 levels, in PySCF (10 atoms): 39 s on 4 vCPUs (Intel Xeon)."]}